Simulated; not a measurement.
{"formula": "LaY2Bi3", "space_group": "P-3m1", "property": "optical response and colour of a metal", "method": {"name": "r²SCAN+rVV10", "program": "dft", "known_error": "In our tests on 21 metals, its reflectance near 633 nm missed the measured one by 4 percentage points in the median, but by 19 to 28 in copper, TiN and AuAl₂, and in an earlier test by 38 in VN."}, "notes": ["The spectrum is that of independent particles, without local fields or spin–orbit coupling. The free electrons' damping isn't calculated, but taken as 0.1 eV. The transitions between bands are smeared by 0.1 eV, and their lifetimes, which would smooth peaks and dips, are left out.", "A reflectance is a flat surface's at normal incidence, and the colour is that of its mirror reflection in daylight. They and ε are means over polarisations. The film is free-standing and has that mean ε, and the sunlight is AM1.5G. The sphere is far smaller than the wavelength, and a value for a range is a mean over photon energy. The dip is the lowest clear local minimum from 390 to 750 nm, and its place is only rough.", "r²SCAN+rVV10 misplaces the f levels of La, so the transitions from or to them are unreliable.", "The lowest plasmon is taken as the first energy at which ε₁ rises through zero with an ε₂ under 2, or under 5 if that zero is sharp. The strongest peak of energy loss can lie far higher. Over 8 eV ε₁ often grazes zero, so the plasmon can be many eV wide, and another zero could have counted. Its energy hasn't been tested against measurement."], "structure": {"cell": {"a": 4.53, "c": 11.085}, "sites": [["La", "1a", 0, 0, 0], ["Y", "2d", "1/3", "2/3", 0.339], ["Bi", "1b", 0, 0, 0.5], ["Bi", "2d", "1/3", "2/3", 0.822]], "relaxed_in": "r²SCAN+rVV10", "starting_structure": "a calculated one from the Open Quantum Materials Database"}, "values": {"unscreened_plasma_energy_of_free_electrons_eV": 1.82, "polarisation_of_plasmon_and_onset": "none, as they are those of the mean ε", "lowest_plasmon_eV": 12.56, "interband_onset_eV": null, "reflectance_percent": {"450 nm": 41, "550 nm": 40, "633 nm": 40, "650 nm": 40}, "permittivity_at_633_nm": {"ε1": 9.9, "ε2": 12}, "dip_in_reflectance": {"wavelength_nm": 530, "reflectance_percent": 40}, "interband_ε2": {"0.5 eV": 2.3, "0.75 eV": 2.1, "1 eV": 12, "1.25 eV": 16, "1.5 eV": 13, "2 eV": 12, "3 eV": 13, "5 eV": 9.0}, "colour_CIELAB": {"L*": 70, "a*": 1, "b*": -1, "C*": 1}, "sunlight_absorbed_by_an_opaque_piece_percent": 59, "daylight_through_a_10_nm_film_percent": 33, "width_of_hyperbolic_range_eV": 0.0, "absorption_of_a_small_sphere_in_water_um2_per_um3": {"400 to 700 nm": 11, "700 to 1350 nm": 4.3}, "mean_interband_ε2_from_800_to_2500_nm": 9.7}, "ground_state": {"method": "r²SCAN+rVV10", "program": "dft", "energy_above_hull_meV_per_atom": 6, "magnetic_order": "none"}, "notes_on_the_results": {"notes": ["The mean ε₁ first rises through zero at 0.44 eV, but with an ε₂ of 7.2 that is too damped to count as a plasmon. The lowest zero that is sharp, or has little loss, is the plasmon at 12.56 eV.", "Up to 8 eV, the mean ε₂ of the transitions between bands has a local peak of 16 at 1.2 eV. It is already over 1 at 0.3 eV, the lowest energy that is looked at, so no onset is given. A clear window, in which it stays under 1 just above the plasmon, is looked for only where the plasmon lies under 5 eV.", "The absorption of a small sphere of it in water has no strong, clear peak between 0.5 and 5 eV, but rises to 57 μm² per μm³ by 5 eV. The sphere's plasmon needs ε₁ near −3.5 and a small ε₂.", "From 4.41 eV to 4.54 eV, ε₁ is negative for one polarisation and positive for another, and that is the widest of several such stretches. But to count as hyperbolic it has to be larger in size than ε₂ in both, and no such range is 0.05 eV wide. Within that stretch it comes nearest at 4.51 eV, where ε is −0.24 + 11i across c and 0.25 + 11i along c.", "The remaining notes are on the crystal's structure and ground state.", "Spin–orbit coupling takes the ground state's density of states at the Fermi level from 0.11 to 0.16 per eV per atom."]}, "run_times": {"this_property": ["r²SCAN+rVV10 single point with independent-particle optics (6 atoms, 400 k-points, 115 bands, k·p interpolation between the k-points): 58 s on 4 vCPUs (AMD EPYC)."]}}